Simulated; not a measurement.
{"formula": "BaGa2Sn", "space_group": "Pnma", "property": "orbital make-up of the electronic states", "method": {"name": "r²SCAN, with Löwdin's projections of the states", "program": "our DFT code", "known_error": "In our tests on 61 crystals, our DFT code and VASP agreed within 0.05 eV on a centre and 1 point on a share nine times in ten, but another choice of orbitals often changes a share by 10 to 60% of itself, and typically moves a centre by 0.1 eV, or by 0.3 for an early metal's d and 0.7 for a metal's p."}, "notes": ["Our DFT code projects the states on free atoms' orbitals, made orthogonal by Löwdin's method, and our own script averages over energy, so counts and shares are approximate.", "A shell's centre is the mean energy of the middle 80% of its filled states, over all its element's atoms, and its marks are the means around their 10% and 90% points. Its count includes its share of the bonds, so a formally empty shell has one too.", "Energies are from the Fermi level, and states are counted down to −17 eV. A shell may have gaps between its marks, so its centre is a mean and needn't be a level. Weight in a distant band can pull a mark far out, and the centre too.", "Densities of states are of both spins, and are converged to about 5%, except beside narrow peaks and in dips. Those at the Fermi level are averaged over about 0.1 eV, so beside a steep edge they take in its tail.", "The rest of the states lies in shells that aren't named, such as most elements' outer s, or in no orbital, as between the atoms. Most metals' empty p shells aren't projected on, so their neighbours' counts and shares take in part of that weight.", "The empty d shell of Ba is projected on for the shares, and not for the counts.", "The d shell of Ba is wide enough to take in part of the neighbours' states, so its weight at the Fermi level can be too high.", "These states are calculated without spin–orbit coupling, which would split Ba 5p and Sn 5p."], "values": {"filled_shells": {"Ba 5p": {"electrons_per_atom": 5.9, "centre_eV": -13.92, "lower_mark_eV": -14.1, "upper_mark_eV": -13.3}, "Ga 4s": {"electrons_per_atom": 1.2, "centre_eV": -6.34, "lower_mark_eV": -9.5, "upper_mark_eV": -2.4}, "Ga 4p": {"electrons_per_atom": 2.4, "centre_eV": -3.01, "lower_mark_eV": -8.7, "upper_mark_eV": -0.6}, "Sn 5s": {"electrons_per_atom": 1.4, "centre_eV": -7.28, "lower_mark_eV": -9.9, "upper_mark_eV": -2.6}, "Sn 5p": {"electrons_per_atom": 2.7, "centre_eV": -3.0, "lower_mark_eV": -7.7, "upper_mark_eV": -0.9}}, "states_at_the_fermi_level_per_eV_per_atom": 0.27, "mean_states_per_eV_per_atom_in_ranges_from_the_fermi_level": {"−1.5 to 0 eV": 0.44, "−0.3 to 0 eV": 0.26, "0 to 0.3 eV": 0.31, "0 to 1.5 eV": 0.42}, "shares_at_the_fermi_level_percent": {"Ga 4p": 38, "Ba 5d": 27, "Sn 5p": 17, "Ga 4s": 8, "Sn 5s": 7, "the rest": 4}, "states_at_the_fermi_level_per_eV_per_atom_of_its_element": {"Ba 5d": 0.29, "Ga 4s": 0.042, "Ga 4p": 0.21, "Sn 5s": 0.078, "Sn 5p": 0.18}}, "structure": {"cell": {"a": 7.773, "b": 4.708, "c": 11.934}, "sites": [["Ba", "4c", 0.1317, 0.25, 0.1329], ["Ga", "4c", 0.0324, 0.25, 0.6589], ["Ga", "4c", 0.1899, 0.25, 0.8468], ["Sn", "4c", 0.1444, 0.25, 0.4319]], "relaxed_in": "r²SCAN", "starting_structure": "a calculated one from the Alexandria database"}, "ground_state": {"method": "r²SCAN", "program": "our DFT code", "energy_above_hull_meV_per_atom": 67, "magnetic_order": "none"}, "notes_on_the_results": {"notes": ["Within 1.5 eV of the Fermi level the density of states, per eV and atom and averaged over about 0.1 eV, is highest (0.62) at −1.30 eV. Within 1.5 eV of the Fermi level it is lowest (0.24) at −0.05 eV."]}, "run_times": {"this_property": ["Our DFT code, r²SCAN single point with density of states, 2 runs (16 atoms, 120 k-points, 756-point k-mesh for the density of states): 62 s to 1.8 min each on 16 vCPUs.", "Of these, the runs added for the analysis of the shells (methods run: r²SCAN) used 17 vCPU-minutes.", "Of these, the runs added for the analysis of the Fermi level (methods run: r²SCAN) used 29 vCPU-minutes.", "A calculation may also rest on runs that weren't added for it."]}}